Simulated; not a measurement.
{"formula": "WGe2", "space_group": "I4/mmm", "property": "optical response and colour of a metal", "method": {"name": "r²SCAN", "program": "dft", "known_error": "In our tests on 21 metals, its reflectance near 633 nm missed the measured one by 4 percentage points in the median, but by 19 to 28 in copper, TiN and AuAl₂, and in an earlier test by 38 in VN."}, "notes": ["The spectrum is that of independent particles, without local fields or spin–orbit coupling. The free electrons' damping isn't calculated, but taken as 0.1 eV. The transitions between bands are smeared by 0.1 eV, and their lifetimes, which would smooth peaks and dips, are left out.", "A reflectance is a flat surface's at normal incidence, and the colour is that of its mirror reflection in daylight. They and ε are means over polarisations. The film is free-standing and has that mean ε, and the sunlight is AM1.5G. The sphere is far smaller than the wavelength, and a value for a range is a mean over photon energy.", "The lowest plasmon is taken as the first energy at which ε₁ rises through zero with an ε₂ under 2, or under 5 if that zero is sharp. The strongest peak of energy loss can lie far higher. Over 8 eV ε₁ often grazes zero, so the plasmon can be many eV wide, and another zero could have counted. Its energy hasn't been tested against measurement.", "The remaining notes are on the crystal's structure and ground state.", "The measured crystal that matches it was made under high pressure, and may be only metastable at normal pressure.", "A real form can lie above another if it is made at high pressure or temperature. DFT can also misrank two forms, as r²SCAN puts rutile above anatase, and hcp Co above bcc."], "caution": "The crystal's structure or ground state is in some doubt; see the notes after the results.", "structure": {"cell": {"a": 3.323, "c": 8.179}, "sites": [["W", "2a", 0, 0, 0], ["Ge", "4e", 0, 0, 0.3377]], "relaxed_in": "r²SCAN", "starting_structure": "a calculated one from the Materials Project"}, "values": {"unscreened_plasma_energy_of_free_electrons_eV": 2.95, "least_unscreened_plasma_energy_over_polarisations_eV": 2.67, "polarisation_of_plasmon_and_onset": "along c", "lowest_plasmon_eV": 20.9, "interband_onset_eV": 0.95, "reflectance_percent": {"450 nm": 59, "550 nm": 56, "633 nm": 57, "650 nm": 58}, "permittivity_at_633_nm": {"ε1": 34, "ε2": 32}, "interband_ε2": {"0.5 eV": 2.4, "0.75 eV": 2.7, "1 eV": 3.0, "1.25 eV": 5.0, "1.5 eV": 8.2, "2 eV": 31, "3 eV": 42, "5 eV": 16}, "colour_CIELAB": {"L*": 80, "a*": 1, "b*": -2, "C*": 2}, "sunlight_absorbed_by_an_opaque_piece_percent": 48, "daylight_through_a_10_nm_film_percent": 11, "width_of_hyperbolic_range_eV": 0.0, "absorption_of_a_small_sphere_in_water_um2_per_um3": {"400 to 700 nm": 4.5, "700 to 1350 nm": 0.79}, "mean_interband_ε2_from_800_to_2500_nm": 4.2}, "ground_state": {"method": "r²SCAN", "program": "dft", "energy_above_hull_meV_per_atom": 127, "magnetic_order": "none"}, "notes_on_the_results": {"notes": ["The free electrons' plasma energy is 2.95 eV (2.7 across c and 3.4 along c). The plasmon is given for light polarised along c, where the crystal conducts best. That polarisation's ε₁ first rises through zero at 0.59 eV, but with an ε₂ of 5.7 that is too damped to count as a plasmon. The lowest zero that is sharp, or has little loss, is the plasmon at 20.90 eV.", "Up to 8 eV, the mean ε₂ of the transitions between bands has local peaks of 42 at 3.0 eV and 30 at 6.2 eV. For light polarised along c, the ε₂ of the transitions between bands first reaches 1 at 0.95 eV. A clear window, in which it stays under 1 just above the plasmon, is looked for only where the plasmon lies under 5 eV.", "At 633 nm, depending on the polarisation, it reflects 54% across c and 64% along c, a contrast of 10 points.", "Between 0.5 and 5 eV, a small sphere of it in water absorbs with its most prominent peak at 0.57 eV, where its cross-section for each volume is 5.0 μm² per μm³ and ε is −2.9 + 6.4i for the polarisation that absorbs most. By 5 eV that cross-section has risen further, to 34. The sphere's plasmon needs ε₁ near −3.5 and a small ε₂.", "From 2.91 eV to 4.42 eV, ε₁ is negative for one polarisation and positive for another, and that is the widest of several such stretches. But to count as hyperbolic it has to be larger in size than ε₂ in both, and no such range is 0.05 eV wide. Within that stretch it comes nearest at 3.11 eV, where ε is 5.5 + 42i across c and −4.2 + 32i along c.", "The remaining notes are on the crystal's structure and ground state.", "Another structure of this formula, one from the Materials Project in space group Pnma, lies 58 meV per atom below the crystal."]}, "run_times": {"this_property": ["r²SCAN single point with independent-particle optics (3 atoms, 1,600 k-points, 20 empty bands): 3.7 min on 4 vCPUs (AMD EPYC)."]}}